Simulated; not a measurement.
{"step": "TiCpCl* → Ti(Cp)* + Cl*", "abbreviations": {"Cp": "cyclopentadienyl, C5H5"}, "face": "TiSi(210)", "about": "Part of a network of reactions for the thermal atomic layer deposition of TiSi on itself. The slab was cut from the crystal at rev-vdW-DF2's lattice (a = 6.520, b = 3.632, c = 4.994 Å), and is 8.2 Å thick, with its lowest 56% of atoms held and Si outermost. In rev-vdW-DF2 it had the lowest surface energy of 38 endings of 9 low-index faces that aren't polar, each in its smallest cell, at chemical potentials midway between those of the film's equilibria with its two neighbouring solids. In rev-vdW-DF2's tests of this slab with Cl, CO and an adatom, a finer k-mesh than the energies' moved an energy of adsorption by up to 0.005 eV (0.3%), a wider cell (where the site was the same) by 0.006 eV (0.4%), and more held layers by 0.03 eV (1.6%), where the percentages are of those energies' mean size.", "method": "Plane-wave PAW DFT in our DFT code. rev-vdW-DF2 made the structures and vibrations, from starts that learned potentials proposed, and r²SCAN+rVV10, optB88-vdW and RPBE are single points on those structures. optB88-vdW is close kin to rev-vdW-DF2, so their agreement shows little, and RPBE has no dispersion, so it binds large fragments too weakly. A star marks what is adsorbed. Each fragment is alone in its cell on a clean face, where a film that grows is crowded and rough. Energies are electronic, with no zero-point energy unless they say so. The slab is Ti32Si32, with its lowest 36 atoms held, in a cell of 0.97 nm² by 25 Å, with a dipole correction. Its k-mesh is 2×2 shifted for structures and 3×3 shifted for energies, which are extrapolated from a Gaussian smearing of 0.2 eV. Each energy had a search for lower electronic states. rev-vdW-DF2's also tested for a magnet, and the other methods have spin only where it found one. Wavenumbers are with the slab held still, so by the reduced mass the stretch of a bond to one of its atoms is too low, by up to about half where that atom is much the lighter. Reactants and products are each at their lowest found, and apart, from runs that aren't among those timed here. Atoms count as bonded within 1.22 times the sum of their covalent radii plus 0.1 Å, and hollows of different stacking aren't told apart.", "search": "The learned potential PET-MAD began 18 scans and 40 guesses with the bonds half made, and refined the lowest, which it also tried at 24 other places. Another learned potential climbed from 32 copies of the lowest tops. DFT tried 4 of the lowest paths, and a lower one may exist. Moves between sites and conformers are taken to be faster than the step. One calculator jumped between all these structures, which is the likely cause of any warning on its trajectory's energy.", "known_errors": ["Against 15 barriers of small molecules on Ru, Rh, Ir and NiAl, derived from measurements (three are those of functionals that match molecular beams, one of them RPBE), the mean absolute error was 0.41 eV (46% of the mean size) in rev-vdW-DF2, 0.50 (55%) in r²SCAN+rVV10, 0.35 (39%) in optB88-vdW and 0.16 (18%) in RPBE. On average rev-vdW-DF2 put the 7 from the gas 0.56 eV (77%) too low, the 5 splittings on the surface 0.29 eV (31%) too low and the 3 recombinations 0.28 eV (22%) too high. In rev-vdW-DF2, 29 differences between them of over 0.2 eV (0.87 on average) were 58% off, and 86% had the right sign. So rev-vdW-DF2 missed our pass mark (0.2 eV and 25%, with differences under 50% off and 85% right in sign). RPBE met it. Trends between faces are barely tested. No measured case had a halogen, a precursor or a large ligand, or was on Mo or a silicide.", "In all 26 whole reactions that were checked against tabulated enthalpies (of metal halides, carbonyls and RuO₄), all four methods put the way from the gaseous precursor to the film too far uphill, by a mean 1.6 to 1.9 eV a molecule (47% to 57% of the mean size). Their spread doesn't show this error, and how it's shared among the steps is unknown.", "A random 162 steps were searched again on PET-MAD alone, about three times as hard and from another seed. In rev-vdW-DF2 its top was over 0.1 eV lower (about 14% of a typical barrier) in 24, and that much higher in 11. Only 10 of the lower ones were converged saddles that lead to the products, and those were at most 0.5 eV lower.", "As a test of the program alone, VASP made r²SCAN+rVV10 single points on the same structures for 1099 steps of smaller fragments without spin. Its barriers differed from our DFT code's by a mean 0.004 eV (0.6% of their mean size), and by at most 0.03."], "outcome": "The top is a saddle that was converged on DFT's forces, with a negative curvature along its mode. DFT relaxations from its two sides gave the structures before and after it. Those could stop at 0.05 eV/Å, so either may be a shelf and no true minimum.", "top_above_the_reactants_eV": {"rev-vdW-DF2": 1.02, "r²SCAN+rVV10": 0.89, "optB88-vdW": 0.93, "RPBE": 0.76, "range": "0.26 eV, 29% of their mean size (0.13 eV without RPBE)"}, "reaction_energy_eV": {"rev-vdW-DF2": 0.98, "r²SCAN+rVV10": 0.9, "optB88-vdW": 0.95, "RPBE": 0.79, "range": "0.19 eV, 21% of their mean size (0.08 eV without RPBE)", "signs": "agree"}, "rates": {"about": "By transition-state theory, at kT/h over the highest in free energy of the top and the two sides, with no tunnelling, diffusion or count of equivalent paths. Where two fragments meet, a constant is per site, and is to be multiplied by both coverages. The adsorbate's atoms vibrate harmonically on a rigid slab, with imaginary modes and those under 50 cm⁻¹ raised to that, which understates the entropy of what is loosely bound.", "°C": [200, 300, 400], "forward": {"rev-vdW-DF2_zero_point_change_to_the_top_eV": -0.03, "rev-vdW-DF2_prefactor_over_the_top_at_300_°C_per_s": "3.7e+13", "log10_rate_constant_per_s": {"rev-vdW-DF2": [3.0, 4.9, 6.2], "r²SCAN+rVV10": [4.2, 6.0, 7.1], "optB88-vdW": [3.8, 5.6, 6.8], "RPBE": [5.5, 7.0, 8.1], "range": [2.5, 2.1, 1.9], "range_without_RPBE": [1.2, 1.1, 0.9]}}, "backward": {"rev-vdW-DF2_zero_point_change_to_the_top_eV": -0.01, "rev-vdW-DF2_prefactor_over_the_top_at_300_°C_per_s": "7.3e+12", "log10_rate_constant_per_s": {"rev-vdW-DF2": [12.6, 12.6, 12.7], "r²SCAN+rVV10": [13.0, 13.1, 13.0], "optB88-vdW": [13.0, 13.1, 13.1], "RPBE": [13.0, 13.1, 13.1], "range": [0.4, 0.5, 0.4], "range_without_RPBE": [0.4, 0.5, 0.4]}}}, "in_rev-vdW-DF2": {"apart": {"TiCpCl*": "Ti to 2 Si and 3 Ti; C to 1 Ti; Cl to 1 Ti", "Ti(Cp)*": "Ti to 2 Si and 3 Ti", "Cl*": "Cl to 1 Ti"}, "along_the_path": {"before": {"eV_against_the_top_on_the_structures_mesh": -0.46, "parting_Ti1–Cl12_Å": 2.42, "bonded": "Ti to 2 Si and 2 Ti; Cl to 1 Ti"}, "top": {"eV_against_the_top_on_the_structures_mesh": 0.0, "parting_Ti1–Cl12_Å": 3.59, "bonded": "Ti to 3 Si and 2 Ti; Cl to 1 Ti"}, "after": {"eV_against_the_top_on_the_structures_mesh": -0.05, "parting_Ti1–Cl12_Å": 4.2, "bonded": "Ti to 3 Si and 2 Ti; Cl to 1 Ti"}}, "at_the_top": {"bonds_to_the_slab_Å": {"Ti1–Ti(s)": [2.6, 2.93], "Ti1–Si(s)": [2.71, 2.79, 2.92], "Cl12–Ti(s)": [2.31]}, "own_bonds_Å": {"Ti1–C2": 2.35, "Ti1–C4": 2.36, "C2–C4": 1.43, "Ti1–C6": 2.37, "C4–C6": 1.42, "Ti1–C8": 2.33, "C6–C8": 1.43, "Ti1–C10": 2.34, "C2–C10": 1.42, "C8–C10": 1.43}, "bader_charge_e": 0.06, "bader_charges_e": {"Ti1": 1.2, "C2": -0.15, "C4": -0.15, "C6": -0.13, "C8": -0.22, "C10": -0.15, "Cl12": -0.64}, "work_function_eV": {"clean": 4.59, "with_it": 4.3}, "d_band_centre_of_the_bonded_atoms_when_clean_eV": 1.03, "moment_of_the_cell_μB": 1.23, "largest_move_of_a_slab_atom_Å": 0.34, "wavenumbers_cm-1": "53i 52 53 67 69 82 94 142 260 301 310 370 584 591 775 781 796 820 823 875 878 986 995 1041 1049 1106 1237 1338 1344 1407 1414 3023 3126 3131 3143 3149", "structure_Å": "Ti1 0.00 0.00 1.43; C2 0.01 -0.22 3.77; H3 -0.90 -0.56 4.28; C4 0.34 1.13 3.48; H5 -0.25 2.01 3.73; C6 1.58 1.14 2.79; H7 2.11 2.02 2.42; C8 2.00 -0.21 2.61; H9 2.97 -0.54 2.21; C10 1.03 -1.05 3.25; H11 1.06 -2.14 3.30; Cl12 -3.50 0.23 2.20; Si(s) 0.72 1.45 -0.75; Ti(s) -0.86 -0.64 -0.94; Ti(s) 2.32 -0.42 -0.31; Si(s) -1.46 1.93 0.06; Si(s) 0.69 -2.48 0.06; Ti(s) -3.68 0.59 -0.08"}}, "run_times": ["a search for a fragment's poses with the learned potential PET-MAD (76 atoms): 1,137 s on 16 vCPUs (Intel Xeon).", "a search for a step's saddles with the learned potential PET-MAD (76 atoms): 640 s on 16 vCPUs (AMD EPYC).", "rev-vdW-DF2 search for a saddle and its ends in our DFT code, with the learned potential PET-MAD choosing the steps, 2 runs (76 atoms): 478 to 3,899 s each on 16 vCPUs (AMD EPYC).", "rev-vdW-DF2 relaxation of a slab in our DFT code (64 atoms): 52 s on 16 vCPUs (Intel Xeon).", "rev-vdW-DF2 single point on a slab in our DFT code, with a search for lower electronic states, 3 runs (64 to 76 atoms): 60 to 256 s each on 16 vCPUs (AMD EPYC, Intel Xeon).", "r²SCAN+rVV10 single point on a slab in our DFT code, with a search for lower electronic states, 2 runs (64 to 76 atoms): 346 to 823 s each on 16 vCPUs (Intel Xeon).", "optB88-vdW single point on a slab in our DFT code, with a search for lower electronic states, 2 runs (64 to 76 atoms): 72 to 343 s each on 16 vCPUs (AMD EPYC, Intel Xeon).", "RPBE single point on a slab in our DFT code, with a search for lower electronic states, 2 runs (64 to 76 atoms): 32 to 572 s each on 16 vCPUs (Intel Xeon).", "searches for saddles and their ends with a learned potential, and not DFT (76 atoms): 29 s on one shared H100.", "rev-vdW-DF2 force constants of an adsorbate by finite differences in our DFT code, 2 runs (76 atoms): 888 to 1,628 s each on 16 vCPUs (Intel Xeon)."]}